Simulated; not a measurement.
{"formula": "PmTb4N5", "space_group": "I4/m", "property": "band gap", "method": {"name": "HSE06, without phonons or spin–orbit coupling", "program": "our DFT code", "known_error": "In our tests on six semiconductors with 4f electrons in the core, HSE06's gap was narrower than the measured one, mostly an edge of absorption, by 0.35 eV on average and by up to 0.6."}, "notes": ["Real 4f levels can lie within the gap, and absorb light below it.", "Coordinates of k are in the reciprocal axes of the conventional cell.", "The remaining notes are on the crystal's structure and ground state.", "Pm and Tb are calculated as trivalent, with their 4f electrons held in the core, so those moments and levels are left out. Their PAW files are pslibrary's, regenerated with an added f projector that was set by agreement with VASP."], "structure": {"cell": {"a": 7.845, "c": 4.965}, "sites": [["Pm", "2a", 0, 0, 0], ["Tb", "8h", 0.1989, 0.4004, 0], ["N", "2b", 0, 0, 0.5], ["N", "8h", 0.1018, 0.6952, 0]], "relaxed_in": "r²SCAN", "starting_structure": "a calculated one from the Alexandria database"}, "values": {"band_gap_eV": 0.76, "gap_type": "indirect", "valence_top_at": "Γ", "conduction_bottom_at": "zone-boundary point k = (0.5, 0.5, 0)", "least_direct_gap_eV": 1.04, "least_direct_gap_at": "zone-boundary point k = (0.5, 0.5, 0)"}, "ground_state": {"method": "r²SCAN", "program": "our DFT code", "energy_above_hull_meV_per_atom": 10, "band_gap_eV": 0.28, "magnetic_order_without_4f_moments": "none"}, "run_times": {"this_property": ["Our DFT code, HSE06 single point with band energies (10 atoms, 6×6×6 k-mesh, bands at 2 k-points): 3.8 min on 16 vCPUs (Intel Xeon)."]}}